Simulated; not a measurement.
{"material": "Hf0.5Zr0.5O2 with Sc on 6.25% of the cation sites and Ta on 6.25% of the cation sites, stress-free", "series": ["Hf0.5Zr0.5O2 with 2 X on cation sites and 2 Ta on cation sites, in a cell of 32 formula units, stress-free: the element X changes", "Hf0.5Zr0.5O2 with 2 Sc on cation sites and 2 X on cation sites, in a cell of 32 formula units, stress-free: the element X changes", "Hf0.5Zr0.5O2 with n Sc on cation sites and n Ta on cation sites, in a cell of 32 formula units, stress-free: the number n changes", "Fluorite oxides with 2 Sc on cation sites and 2 Ta on cation sites, in a cell of 32 formula units, stress-free: the host changes"], "method": "Plane-wave PAW DFT in our DFT code, with static nuclei, in a neutral periodic cell of 32 formula units, Hf14Zr14Sc2Ta2O64. Structures were searched with the learned potential PET-MAD, which also proposed the steps, and relaxed on r²SCAN+rVV10's forces at the k-point (¼, ¼, ¼). Values in r²SCAN, PBEsol and LDA are each relaxed again in that functional, on its own lattice, and HSE06's are single points on the r²SCAN+rVV10 structures. Energies, gaps and charges are taken on four k-points that include Γ, after a search for lower electronic states, which also tries spin in the main method, and in the others if the gap is narrow. A gap is between the last filled and the first empty level there, a defect's included. The smooth cutoff is centred at 570 eV, or 510 eV in HSE06. The cell's edges are free and its angles held. The polar phase's long axis is a, its polar and spacer layers alternate along b, and its polar axis is c. Space groups are those of the pure oxides. The starting state was tested for a plateau by relaxing its atoms further, towards 0.001 eV/Å, and then its cell if they moved, and any fall of over 0.5 meV per formula unit was kept. The reversed states and any minimum on a route weren't tested so. The cations are in one fixed quasi-random arrangement. Coordinations are Hoppe's effective ones, with their weighted bond lengths. The dopants' and vacancies' sites aren't searched again in the reversed state, so it can differ in energy. Uniform reversal is a climbing elastic band on which the rows of anions along c are held in step, as is the ions' net shift along a and b. The atoms are otherwise free. A barrier is its top over the starting state. That top wasn't tested for a second unstable direction, so a lower way may lie beside it. The polarisation is half the charge that a reversal moves along c, by Berry phases. Those phases, and the images' and the reversed state's energies, are at (¼, ¼, ¼). The steepest slope is the field along c at which the band's own path would run downhill throughout. Nothing is relaxed in a field, so it only estimates the intrinsic coercive field. Real films switch by nuclei and moving walls, at lower fields. The free path holds no atoms, and its barrier depends on the cell's size. It was searched with PET-MAD, on which its way between the saddles rests. The other methods have only the saddle that is highest in the main one.", "known_errors": ["The checks against measurements give mean differences, for r²SCAN+rVV10 unless another method is named. Our marks were set beforehand. A value's is in brackets, and changes between compositions or stresses have to be within 50% of their size, with 80% going the right way.", "The polarisation by the tetragonal route, against spontaneous ones inferred from Y-doped HfO2 films: 12% off on 3 values (mark 20%). This met our marks.", "That polarisation, against √3 times the remanent one of (111) HfO2 films with Ce, Y or Zr: 2.1 times as large on 5 values (mark 20%); the changes are 46% off; 2 of 2 go the right way. This missed our marks. A remanent value counts only the part of a film that is polar and switches.", "The steepest slope of a uniform reversal's energy against its polarisation, on the route where it's least, against the coercive fields along c of (111) HfO2 films with Ce, Y or Zr: 7.7 times as large on 5 values (mark 50%). This missed our marks. Films switch by nuclei and moving walls.", "Barriers have no measured values. Other dopants weren't checked, nor the effects of vacancies or strain.", "VASP's r²SCAN+rVV10 differs by 4% on 22 barriers (of 74 meV per formula unit on average).", "In undoped crystals, on 24 barriers (of 106 meV per formula unit on average), the differences from the RPA are 5% for r²SCAN+rVV10, 7% for r²SCAN, 5% for PBEsol, 9% for LDA and 12% for HSE06.", "The free path is searched twice, the second time harder, and the lower sound one is kept. ", "Our DFT code warns that the Berry phases' mesh is coarse, but 2×2×4 k-points changed 15 polarisations by 0.3% at most.", "Another quasi-random arrangement of the dopants changed 48 uniform barriers by 11% on average, and 37 meV per formula unit at most."], "starting_state": {"r²SCAN+rVV10": {"a_b_c_A": [5.24, 5.025, 5.052], "volume_per_cation_site_A3": 33.26, "by_element": {"Sc": {"coordination": 6.6, "bond_A": 2.153, "bader_charge_e": 2.13}, "Hf": {"coordination": 6.7, "bond_A": 2.13, "bader_charge_e": 2.73}, "Zr": {"coordination": 6.8, "bond_A": 2.143, "bader_charge_e": 2.69}, "Ta": {"coordination": 6.6, "bond_A": 2.045, "bader_charge_e": 3.04}, "O": {"coordination": 3.4, "bond_A": 2.129, "bader_charge_e": -1.35}}, "mean_anion_shifts_from_fluorite_A": {"tetragonal_along_a": 0.355, "polar_along_c": 0.286, "antipolar_along_c": 0.284}}, "gap_eV": {"r²SCAN+rVV10": 4.21, "HSE06": 5.34}}, "uniform_reversal": {"by the tetragonal structure": {"motion": "The threefold oxygens go back through their fluorite sites, and the same layers end polar.", "barrier_meV_per_formula_unit": {"r²SCAN+rVV10": 63.5, "r²SCAN": 61.4, "PBEsol": 60.8, "LDA": 59.2, "HSE06": 60.5}, "polarisation_uC_per_cm2": {"r²SCAN+rVV10": 54.0, "r²SCAN": 52.1, "PBEsol": 54.7, "LDA": 57.1}, "steepest_slope_as_a_field_there_and_back_MV_per_cm": {"r²SCAN+rVV10": [14.2, 15.4], "r²SCAN": [12.8, 14.6], "PBEsol": [13.8, 15.4], "LDA": [14.8, 15.5]}, "reversed_state's_energy_meV_per_formula_unit": {"r²SCAN+rVV10": -1.2, "r²SCAN": -1.1, "PBEsol": -1.1, "LDA": -1.2}, "r²SCAN+rVV10": {"tetragonal_minimum": "yes", "anions'_mean_travel_against_the_cations_A": 0.571, "effective_charge_of_an_anion_over_that_travel_e": -1.96, "images": {"charge_switched_uC_per_cm2": [0.0, 7.5, 14.8, 23.0, 34.2, 42.6, 55.7, 67.1, 74.7, 85.5, 93.5, 100.7, 108.1], "energy_meV_per_formula_unit": [0.0, 8.7, 28.7, 50.4, 62.2, 59.5, 54.8, 60.1, 63.5, 52.7, 29.9, 8.3, -1.2], "largest_force_left_eV_per_A": 0.04}}, "top": {"r²SCAN+rVV10": {"a_b_c_A": [5.212, 5.061, 5.062], "volume_per_cation_site_A3": 33.38, "by_element": {"Sc": {"coordination": 6.1, "bond_A": 2.145, "bader_charge_e": 2.14}, "Hf": {"coordination": 6.3, "bond_A": 2.122, "bader_charge_e": 2.73}, "Zr": {"coordination": 6.4, "bond_A": 2.139, "bader_charge_e": 2.7}, "Ta": {"coordination": 5.3, "bond_A": 1.986, "bader_charge_e": 3.02}, "O": {"coordination": 3.1, "bond_A": 2.12, "bader_charge_e": -1.35}}, "mean_anion_shifts_from_fluorite_A": {"tetragonal_along_a": 0.301, "polar_along_c": -0.103, "antipolar_along_c": -0.07}}, "gap_eV": {"r²SCAN+rVV10": 4.37, "HSE06": 5.52}}}, "with the layers changing roles": {"motion": "The spacer layers turn polar as the polar ones turn into spacers. Halfway is the Pbcn structure, or the tetragonal one where the antipolar shift vanishes.", "barrier_meV_per_formula_unit": {"r²SCAN+rVV10": 87.5, "r²SCAN": 60.6, "PBEsol": 87.5, "LDA": 133.4, "HSE06": 46.7}, "HSE06_along_the_band": {"about": "The r²SCAN+rVV10 top is image 8, where the start is 0. HSE06 was run on each inner image whose r²SCAN+rVV10 energy over the start is positive and exceeds 80% of HSE06's at that top, and its highest counts as its top. Its own path wasn't relaxed.", "energy_by_image_meV_per_formula_unit": {"2": 30.4, "3": 44.3, "4": 39.2, "5": 18.5, "6": 3.8, "7": 19.8, "8": 42.1, "9": 46.7, "10": 32.2}}, "another_way": "In r²SCAN+rVV10 this band keeps an antipolar shift halfway, as the Pbcn structure does. A second band to the same state, begun by the tetragonal structure, has a barrier of 63.8 meV per formula unit. So this route's other values aren't for the lowest way to that state.", "polarisation_uC_per_cm2": {"r²SCAN+rVV10": 53.9, "r²SCAN": 52.0, "PBEsol": 54.6, "LDA": 57.0}, "steepest_slope_as_a_field_there_and_back_MV_per_cm": {"r²SCAN+rVV10": [15.4, 15.4], "r²SCAN": [14.2, 12.1], "PBEsol": [15.3, 15.2], "LDA": [20.4, 19.9]}, "reversed_state's_energy_meV_per_formula_unit": {"r²SCAN+rVV10": 0.8, "r²SCAN": 0.9, "PBEsol": 0.8, "LDA": 0.7}, "antipolar_shift_near_halfway_A": {"r²SCAN+rVV10": 0.39, "r²SCAN": 0.4, "PBEsol": 0.39, "LDA": 0.37}, "r²SCAN+rVV10": {"anions'_mean_travel_against_the_cations_A": 0.57, "effective_charge_of_an_anion_over_that_travel_e": -1.96, "images": {"charge_switched_uC_per_cm2": [0.0, 10.6, 22.0, 32.4, 41.2, 48.6, 53.7, 58.2, 66.2, 74.8, 85.4, 97.1, 107.9], "energy_meV_per_formula_unit": [0.0, 15.1, 50.1, 77.3, 85.7, 79.2, 73.8, 80.1, 87.7, 79.4, 51.6, 15.8, 0.8], "largest_force_left_eV_per_A": 0.04}}, "top": {"r²SCAN+rVV10": {"a_b_c_A": [5.521, 5.005, 5.126], "volume_per_cation_site_A3": 35.41, "by_element": {"Sc": {"coordination": 5.9, "bond_A": 2.115, "bader_charge_e": 2.15}, "Hf": {"coordination": 5.7, "bond_A": 2.081, "bader_charge_e": 2.73}, "Zr": {"coordination": 5.7, "bond_A": 2.098, "bader_charge_e": 2.7}, "Ta": {"coordination": 5.7, "bond_A": 1.985, "bader_charge_e": 3.05}, "O": {"coordination": 2.9, "bond_A": 2.082, "bader_charge_e": -1.35}}, "mean_anion_shifts_from_fluorite_A": {"tetragonal_along_a": 0.486, "polar_along_c": -0.074, "antipolar_along_c": 0.308}}, "gap_eV": {"r²SCAN+rVV10": 4.62, "HSE06": 5.76}}}, "across the cation planes": {"motion": "The threefold oxygens go on through a plane of cations, by the Pbcm structure. That moves charge the opposite way to the other two routes.", "barrier_meV_per_formula_unit": {"r²SCAN+rVV10": 144.5, "r²SCAN": 157.0, "PBEsol": 147.4, "LDA": 144.4, "HSE06": 175.6}, "polarisation_uC_per_cm2": {"r²SCAN+rVV10": 67.7, "r²SCAN": 68.9, "PBEsol": 67.3, "LDA": 67.0}, "steepest_slope_as_a_field_there_and_back_MV_per_cm": {"r²SCAN+rVV10": [15.7, 15.7], "r²SCAN": [16.6, 16.5], "PBEsol": [16.3, 16.2], "LDA": [16.5, 16.6]}, "reversed_state's_energy_meV_per_formula_unit": {"r²SCAN+rVV10": 0.7, "r²SCAN": 0.8, "PBEsol": 0.7, "LDA": 0.5}, "r²SCAN+rVV10": {"anions'_mean_travel_against_the_cations_A": 0.692, "effective_charge_of_an_anion_over_that_travel_e": -2.03, "images": {"charge_switched_uC_per_cm2": [0.0, 8.5, 19.3, 33.8, 50.2, 67.4, 85.1, 101.5, 115.9, 126.8, 135.3], "energy_meV_per_formula_unit": [0.0, 9.3, 38.7, 85.7, 127.9, 144.4, 127.5, 85.7, 39.3, 9.8, 0.7], "largest_force_left_eV_per_A": 0.04}}, "top": {"r²SCAN+rVV10": {"a_b_c_A": [5.266, 4.975, 4.959], "volume_per_cation_site_A3": 32.48, "by_element": {"Sc": {"coordination": 5.8, "bond_A": 2.117, "bader_charge_e": 2.12}, "Hf": {"coordination": 6.3, "bond_A": 2.121, "bader_charge_e": 2.72}, "Zr": {"coordination": 6.1, "bond_A": 2.125, "bader_charge_e": 2.68}, "Ta": {"coordination": 5.8, "bond_A": 1.998, "bader_charge_e": 3.02}, "O": {"coordination": 3.0, "bond_A": 2.099, "bader_charge_e": -1.34}}, "mean_anion_shifts_from_fluorite_A": {"tetragonal_along_a": 0.367, "polar_along_c": 0.618, "antipolar_along_c": 0.619}}, "gap_eV": {"r²SCAN+rVV10": 4.22, "HSE06": 5.24}}}}, "easiest_uniform_route": {"r²SCAN+rVV10": "by the tetragonal structure or with the layers changing roles (within 2 meV)", "note": "r²SCAN+rVV10 counts the second band with the layers changing roles. The other methods have only the first bands."}, "lowest_free_path_found": {"search": "PET-MAD relaxed 14 paths, towards 3 reversed states. The one that was kept, by its r²SCAN+rVV10 top, began as the route across the cation planes, taken by single rows of oxygen. It has 3 high summits in PET-MAD, of which r²SCAN+rVV10 refined 1. No path began from the second, lower band with the layers changing roles, which might have led to a lower one.", "barrier_meV_per_formula_unit": {"r²SCAN+rVV10": 54.3, "r²SCAN": 59.4, "PBEsol": 54.0, "LDA": 53.1}, "PET-MAD": {"deepest_well_on_the_way_under_both_polar_states_meV_per_formula_unit": 11}, "r²SCAN+rVV10": {"barrier_eV_per_cell": 1.74, "barrier_over_the_lowest_uniform_one": 0.86, "rows_of_oxygen_at_the_top": {"under a fifth of the way": 0, "on their way": 4, "over four fifths of the way": 4}}, "top": {"r²SCAN+rVV10": {"a_b_c_A": [5.233, 4.997, 5.041], "volume_per_cation_site_A3": 32.95, "by_element": {"Sc": {"coordination": 6.7, "bond_A": 2.157, "bader_charge_e": 2.13}, "Hf": {"coordination": 6.7, "bond_A": 2.129, "bader_charge_e": 2.73}, "Zr": {"coordination": 6.6, "bond_A": 2.14, "bader_charge_e": 2.69}, "Ta": {"coordination": 6.6, "bond_A": 2.044, "bader_charge_e": 3.04}, "O": {"coordination": 3.3, "bond_A": 2.124, "bader_charge_e": -1.34}}, "mean_anion_shifts_from_fluorite_A": {"tetragonal_along_a": 0.32, "polar_along_c": 0.809, "antipolar_along_c": 0.809}}, "gap_eV": {"r²SCAN+rVV10": 4.2, "HSE06": 5.32}}}, "changes": {"from": "Hf0.5Zr0.5O2, stress-free", "the barrier to uniform reversal by the tetragonal structure, in meV per formula unit": {"r²SCAN+rVV10": 1.3, "r²SCAN": 0.3, "PBEsol": 1.6, "LDA": 2.3, "HSE06": 1.1, "methods_agree_on_the_sign": "too close to tell"}, "the barrier to uniform reversal with the layers changing roles, in meV per formula unit": {"r²SCAN+rVV10": -10.8, "r²SCAN": -9.5, "PBEsol": -9.8, "LDA": -11.3, "HSE06": -7.6, "methods_agree_on_the_sign": "yes"}, "the barrier to uniform reversal across the cation planes, in meV per formula unit": {"r²SCAN+rVV10": -3.7, "r²SCAN": -4.8, "PBEsol": -5.0, "LDA": -3.9, "HSE06": -5.9, "methods_agree_on_the_sign": "yes"}, "the barrier on the lowest free path found, in meV per formula unit": {"r²SCAN+rVV10": -2.5, "r²SCAN": -2.0, "PBEsol": -2.3, "LDA": -2.8, "methods_agree_on_the_sign": "too close to tell"}, "the polarisation that reverses by the tetragonal structure, in μC/cm²": {"r²SCAN+rVV10": 0.2, "r²SCAN": 0.1, "PBEsol": 0.2, "LDA": 0.4, "methods_agree_on_the_sign": "too close to tell"}, "the polarisation that reverses across the cation planes, in μC/cm²": {"r²SCAN+rVV10": 0.4, "r²SCAN": 0.4, "PBEsol": 0.3, "LDA": 0.3, "methods_agree_on_the_sign": "too close to tell"}}, "r²SCAN+rVV10_structure_at_the_top_by_the_tetragonal_structure": {"cell_A": [[10.424, 0.0, 0.0], [0.0, 10.121, 0.0], [0.0, 0.0, 10.125]], "fractional_positions": {"Sc": "0.9956 0.0022 0.0281; 0.5001 0.4974 0.5228", "Hf": "0.9903 0.0039 0.5252; 0.0063 0.2440 0.7807; 0.9946 0.5043 0.5278; 0.0071 0.7531 0.2713; 0.2430 0.2435 0.5299; 0.2397 0.7496 0.5217; 0.5079 0.2476 0.2798; 0.5054 0.2507 0.7721; 0.4976 0.4996 0.0220; 0.5085 0.7443 0.2762; 0.7577 0.0064 0.7817; 0.7420 0.2481 0.0273; 0.7441 0.2450 0.5291; 0.7467 0.7521 0.0267", "Zr": "0.9994 0.2436 0.2712; 0.9951 0.4985 0.0265; 0.0050 0.7502 0.7802; 0.2569 0.0034 0.2716; 0.2546 0.0028 0.7762; 0.2458 0.2448 0.0262; 0.2507 0.4947 0.7704; 0.2485 0.7460 0.0241; 0.5007 0.0020 0.0234; 0.4934 0.9993 0.5246; 0.7542 0.9979 0.2746; 0.7573 0.5023 0.2783; 0.7569 0.5009 0.7728; 0.7454 0.7471 0.5274", "Ta": "0.2565 0.4996 0.2799; 0.4995 0.7382 0.7692", "O": "0.1464 0.1192 0.1502; 0.1012 0.1244 0.4020; 0.1439 0.1154 0.6482; 0.1065 0.1171 0.8987; 0.0917 0.3620 0.1363; 0.1686 0.3718 0.3840; 0.0941 0.3628 0.6354; 0.1553 0.3631 0.8857; 0.1596 0.6120 0.1533; 0.1020 0.6174 0.3951; 0.1490 0.6156 0.6443; 0.1020 0.6178 0.9021; 0.0976 0.8574 0.1278; 0.1571 0.8667 0.3792; 0.0842 0.8577 0.6252; 0.1652 0.8569 0.8740; 0.3986 0.1411 0.1470; 0.3530 0.1345 0.3984; 0.3953 0.1354 0.6482; 0.3562 0.1228 0.9011; 0.3327 0.4033 0.1303; 0.4109 0.3968 0.3692; 0.3456 0.3856 0.6302; 0.4046 0.3790 0.8869; 0.4070 0.6439 0.1323; 0.3442 0.6349 0.3806; 0.4011 0.6442 0.6362; 0.3525 0.6299 0.8815; 0.3437 0.8967 0.1215; 0.4081 0.8838 0.3784; 0.3325 0.8935 0.6230; 0.4171 0.8757 0.8728; 0.6454 0.1179 0.1479; 0.6018 0.1191 0.4003; 0.6457 0.1148 0.6492; 0.6047 0.1292 0.8981; 0.5872 0.3634 0.1350; 0.6618 0.3603 0.3844; 0.5983 0.3650 0.6385; 0.6540 0.3787 0.8941; 0.6525 0.6162 0.1426; 0.6041 0.6182 0.3961; 0.6454 0.6241 0.6543; 0.5945 0.6320 0.8946; 0.5973 0.8678 0.1442; 0.6533 0.8686 0.3959; 0.5806 0.8611 0.6469; 0.6583 0.8784 0.8980; 0.8913 0.1272 0.1501; 0.8501 0.1270 0.4017; 0.8966 0.1340 0.6495; 0.8534 0.1393 0.8973; 0.8413 0.3808 0.1359; 0.9147 0.3851 0.3843; 0.8434 0.3876 0.6302; 0.9080 0.3871 0.8813; 0.9041 0.6248 0.1547; 0.8532 0.6281 0.4055; 0.8982 0.6309 0.6528; 0.8488 0.6320 0.9026; 0.8485 0.8754 0.1417; 0.9070 0.8822 0.3859; 0.8343 0.8912 0.6334; 0.9079 0.8888 0.8827"}}, "run_times": ["tighter r²SCAN+rVV10 relaxations of the phases in our DFT code, 15 runs (96 atoms): 112 to 260 s each on 8 vCPUs (Intel Xeon).", "one route's r²SCAN+rVV10 relaxations and elastic bands in our DFT code, with starts and steps from PET-MAD, 4 runs (96 atoms): 640 to 1,779 s each on 8 vCPUs (AMD EPYC, Intel Xeon).", "a search for paths with PET-MAD, and its r²SCAN+rVV10 saddles in our DFT code, 2 runs (96 atoms): 1,257 to 1,514 s each on 16 vCPUs (AMD EPYC).", "r²SCAN+rVV10 single points in our DFT code, with a search for lower electronic states and Bader charges (96 atoms): 2,635 s on 16 vCPUs (Intel Xeon).", "the phases, bands and saddle relaxed again in r²SCAN, in our DFT code, with steps from PET-MAD (96 atoms): 2,676 s on 8 vCPUs (AMD EPYC).", "tighter r²SCAN relaxations of the phases in our DFT code (96 atoms): 350 s on 8 vCPUs (AMD EPYC).", "r²SCAN single points in our DFT code, with a search for lower electronic states (96 atoms): 562 s on 16 vCPUs (AMD EPYC).", "the phases, bands and saddle relaxed again in PBEsol, in our DFT code, with steps from PET-MAD (96 atoms): 1,415 s on 8 vCPUs (AMD EPYC).", "tighter PBEsol relaxations of the phases in our DFT code (96 atoms): 270 s on 8 vCPUs (AMD EPYC).", "PBEsol single points in our DFT code, with a search for lower electronic states (96 atoms): 138 s on 16 vCPUs (AMD EPYC).", "the phases, bands and saddle relaxed again in LDA, in our DFT code, with steps from PET-MAD (96 atoms): 1,762 s on 8 vCPUs (AMD EPYC).", "tighter LDA relaxations of the phases in our DFT code (96 atoms): 222 s on 8 vCPUs (AMD EPYC).", "LDA single points in our DFT code, with a search for lower electronic states (96 atoms): 142 s on 16 vCPUs (AMD EPYC).", "HSE06 single points in our DFT code, with a search for lower electronic states (96 atoms): 87 s on one H200.", "r²SCAN+rVV10 single points in our DFT code, with a search for lower electronic states and Berry phases (96 atoms): 1,017 s on 16 vCPUs (AMD EPYC).", "r²SCAN single points in our DFT code, with a search for lower electronic states and Berry phases (96 atoms): 1,256 s on 16 vCPUs (AMD EPYC).", "PBEsol single points in our DFT code, with a search for lower electronic states and Berry phases (96 atoms): 435 s on 16 vCPUs (AMD EPYC).", "LDA single points in our DFT code, with a search for lower electronic states and Berry phases (96 atoms): 368 s on 16 vCPUs (Intel Xeon).", "r²SCAN+rVV10 single points in our DFT code, with a search for lower electronic states, 3 runs (96 atoms): 123 to 146 s each on 16 vCPUs (AMD EPYC).", "HSE06 single points in our DFT code, with a search for lower electronic states (96 atoms): 88 s on one H100."]}